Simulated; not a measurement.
{"material": "amorphous Hf₀.₆Si₀.₄O₁.₄₅N₀.₃₆ on GaN", "family": "amorphous insulators on GaN and silicon carbide", "design": {"channel": "GaN", "host": "Hf", "guest": "Si", "share": 0.4, "nitrogen": 0.2}, "what": "band alignment of amorphous Hf₀.₆Si₀.₄O₁.₄₅N₀.₃₆ on GaN(0001)", "method": "The line-up is the mean of 10 stacks in r²SCAN, and the insulator's edges are the median of 6 vibrating cells in dielectric-dependent PBE0. All were quenched with the learned potential PET-MAD. The channel's edges are HSE06's, with spin–orbit coupling. The code is our DFT code, but for the channel's lattice and spin–orbit shift and the permittivity, which are VASP's. The interfaces are abrupt, with no interlayer. A stack has a gap if r²SCAN gives it over 0.3 eV at its one k-point. The others are averaged in, and the barriers are unsound if they are the majority. The optical permittivity is from r²SCAN in VASP.", "check_against_measurements": {"summary": "Barriers for holes were compared with 18 photoemission values from three groups, mostly of simple oxides on GaN. A change of insulator within one group's values was 0.63 eV off, against 1.03 eV for predicting no change, but among the metal oxides alone it was hardly better than predicting no change. Barriers for electrons failed the same check (1.6 eV off, no better than no change), and oxynitrides, the interface's own dipole and the other properties are unchecked.", "properties": {"barrier for holes": {"bar": "missed, with an error in a change of 0.63 eV, where 0.5 was allowed and predicting no change gives 1.03", "least_change_taken_as_resolved": "0.65 eV"}}, "failed": {"barrier for electrons": "an error in a change of 1.63 eV, against a bar of 0.50 and 1.60 for predicting no change"}}, "known_limit": "Against 12 measured cases on GaN and SiC, ten of this method's conduction edges were within about 0.8 eV, as often high as low. MgO's was about 3 eV too low, and that of an oxide of Al and Ti 1.5 eV too high. So a change in the barrier for electrons between insulators was no better than predicting none.", "caveats": ["By our own rule, a cell is partly crystallised if its cations' strongest Bragg peak is over half a perfect crystal's. Glassy ones have 0.15 to 0.4 of it, and some lie between.", "The hybrid's gaps of these glasses can miss those of real films by about 2 eV either way. Silica's is 9.9 eV against a measured 8.9 (Afanas'ev and Stesmans, 2000), and MgO's barriers on GaN are 2.3 eV for holes and 0.1 for electrons, against a measured 1.2 and 2.8 (Supardan and colleagues, 2019)."], "against_photoemission": "This very pair wasn't compared. In the check's HfO₂ on GaN, the barrier for holes is 0.31 eV above the median of 2 series of measurements (whose values span 1.3 eV). Nitrogen moves the valence edge, and this design may miss by another amount.", "percent_of_stacks_with_a_gap": 100.0, "channel_gap_ev": 3.154, "values": {"electron_barrier_ev": 2.263, "hole_barrier_ev": 0.322, "insulator_gap_ev": 5.738, "density_g_cm3": 6.475, "optical_permittivity": 3.71}, "standard_errors_of_sampling": {"electron_barrier_ev": 0.143, "hole_barrier_ev": 0.152, "insulator_gap_ev": 0.168, "density_g_cm3": 0.064, "optical_permittivity": 0.04}, "partly_crystallised_but_counted_with_the_rest": {"stacks": "0 of 10", "cells_of_the_glass": "0 of 6"}, "definitions": "The barrier for holes is the channel's valence edge less the insulator's, and that for electrons is the insulator's conduction edge less the channel's. By our own rule, the glass's valence edge passes over one filled level for every 20 anions, which in oxides usually puts it 0.2 to 0.7 eV under the highest, and with nitrogen can put it further. Its conduction edge passes over up to as many empty levels that are spread over fewer than ten atoms.", "run_times": ["r²SCAN and HSE06 on the channel's crystal in our DFT code (4 atoms): 11 s on 16 vCPUs (Intel Xeon).", "melt, quench and vibrations of the glass with PET-MAD, 6 runs (107 atoms): 1,753 to 2,466 s each on 4 vCPUs (AMD EPYC).", "r²SCAN relaxation of the glass in our DFT code, 6 runs (107 atoms): 233 to 1,098 s each on 16 vCPUs (Intel Xeon).", "levels of the glass in our DFT code, once with HSE06 and twice with dielectric-dependent PBE0, 6 runs (107 atoms): 593 to 858 s each on 16 vCPUs (Intel Xeon).", "melt and quench of the insulator on the channel with PET-MAD, 10 runs (289 atoms): 1,065 to 2,572 s each on 16 vCPUs (AMD EPYC).", "r²SCAN relaxation of the stack in our DFT code, 10 runs (379 atoms): 471 to 1,973 s each on 16 vCPUs (AMD EPYC, Intel Xeon)."]}